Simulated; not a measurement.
{"formula": "CaAgSi", "space_group": "P-6m2", "property": "optical response and colour of a metal", "method": {"name": "r²SCAN", "program": "dft", "known_error": "In our tests on 21 metals, its reflectance near 633 nm missed the measured one by 4 percentage points in the median, but by 19 to 28 in copper, TiN and AuAl₂, and in an earlier test by 38 in VN."}, "notes": ["The spectrum is that of independent particles, without local fields or spin–orbit coupling. The free electrons' damping isn't calculated, but taken as 0.1 eV. The transitions between bands are smeared by 0.1 eV, and their lifetimes, which would smooth peaks and dips, are left out.", "r²SCAN puts the filled d bands of Ag too high, so any transitions from them begin too low, in a true metal by some tenths of an eV.", "The lowest plasmon is taken as the first energy at which ε₁ rises through zero with an ε₂ under 2, or under 5 if that zero is sharp. The strongest peak of energy loss can lie far higher. Over 8 eV ε₁ often grazes zero, so the plasmon can be many eV wide, and another zero could have counted. Its energy hasn't been tested against measurement."], "caution": "The crystal's structure or ground state is in some doubt; see the notes after the results.", "structure": {"cell": {"a": 4.495, "c": 10.826}, "sites": [["Ca", "1a", 0, 0, 0], ["Ca", "2g", 0, 0, 0.327], ["Ag", "1d", "1/3", "2/3", 0.5], ["Ag", "2i", "2/3", "1/3", 0.1632], ["Si", "1f", "2/3", "1/3", 0.5], ["Si", "2h", "1/3", "2/3", 0.1248]], "relaxed_in": "r²SCAN", "starting_structure": "a guess, made by putting other elements into another crystal's structure, and relaxing or resizing it with learned potentials"}, "values": {"unscreened_plasma_energy_of_free_electrons_eV": 3.28, "least_unscreened_plasma_energy_over_polarisations_eV": 0.61, "polarisation_of_plasmon_and_onset": "across c", "lowest_plasmon_eV": 12.96, "interband_onset_eV": null, "reflectance_percent": {"450 nm": 52, "550 nm": 55, "633 nm": 49, "650 nm": 48}, "permittivity_at_633_nm": {"ε1": -0.8, "ε2": 19}, "dip_in_reflectance": {"wavelength_nm": 500, "reflectance_percent": 47}, "interband_ε2": {"0.5 eV": 9.9, "0.75 eV": 17, "1 eV": 7.6, "1.25 eV": 7.8, "1.5 eV": 18, "2 eV": 16, "3 eV": 11, "5 eV": 7.1}, "plasmonic_quality_−ε1/ε2_at_633_nm": 0.04, "colour_CIELAB": {"L*": 77, "a*": -1, "b*": 2, "C*": 2}, "sunlight_absorbed_by_an_opaque_piece_percent": 51, "daylight_through_a_10_nm_film_percent": 26, "width_of_hyperbolic_range_eV": 0.21, "absorption_of_a_small_sphere_in_water_um2_per_um3": {"400 to 700 nm": 15, "700 to 1350 nm": 7.4}, "mean_interband_ε2_from_800_to_2500_nm": 13}, "ground_state": {"method": "r²SCAN", "program": "dft", "energy_above_hull_meV_per_atom": 22, "magnetic_order": "none"}, "notes_on_the_results": {"notes": ["A reflectance is a flat surface's at normal incidence, and the colour is that of its mirror reflection in daylight. They and ε are means over polarisations. The film is free-standing, and the sunlight is AM1.5G. The sphere is far smaller than the wavelength, and a value for a range is a mean over photon energy. The dip is the lowest clear local minimum from 390 to 750 nm, and its place is only rough.", "The crystal is so anisotropic that the film is calculated from the whole tensor of ε, and not from its mean. The film's value is the daylight that passes through flat grains which are much wider than the wavelength, averaged over all their orientations, for unpolarised light that falls face on. A single crystal 10 nm thick would pass 24 to 28%, depending on its orientation. A film whose grains are far smaller than its thickness would pass 25%, by Bruggeman's effective medium. We haven't tested either model of the grains against a measured film, and grains of a size between them can give a value outside both.", "The free electrons' plasma energy is 3.28 eV (4.0 across c and 0.6 along c). The plasmon is given for light polarised across c, where the crystal conducts best. That polarisation's ε₁ first rises through zero at 1.19 eV, but with an ε₂ of 5.3 that is too damped to count as a plasmon. The lowest zero that is sharp, or has little loss, is the plasmon at 12.96 eV.", "Up to 8 eV, the mean ε₂ of the transitions between bands has local peaks of 22 at 0.7 eV, 25 at 1.8 eV and 9.8 at 4.4 eV. For light polarised across c, the ε₂ of the transitions between bands is already over 1 at 0.3 eV, the lowest energy that is looked at, so no onset is given. A clear window, in which it stays under 1 just above the plasmon, is looked for only where the plasmon lies under 5 eV.", "At 633 nm, by axis, ε is 11 + 8.8i across c and −25 + 39i along c. Depending on the polarisation, it reflects 36% across c and 76% along c, a contrast of 39 points by the unrounded values.", "Between 0.5 and 5 eV, a small sphere of it in water absorbs with its most prominent peak at 1.13 eV, where its cross-section for each volume is 14 μm² per μm³ and ε is −2.9 + 5.6i for the polarisation that absorbs most. By 5 eV that cross-section has risen further, to 79. The sphere's plasmon needs ε₁ near −3.5 and a small ε₂.", "From 0.3 eV, the lowest energy that is looked at, to 0.51 eV the crystal is hyperbolic: ε₁ is negative for one polarisation and positive for another, and in both larger in size than ε₂. The loss matters least at 0.36 eV, where ε is −88 + 34i across c and 25 + 5.9i along c. Its upper end is set by the negative ε₁, and just beyond it ε is −22 + 25i across c.", "The remaining notes are on the crystal's structure and ground state.", "Another structure of this formula, one from OQMD in space group Imm2, lies 21 meV per atom below the crystal."]}, "run_times": {"this_property": ["r²SCAN single point with independent-particle optics (9 atoms, 400 k-points, 120 bands, k·p interpolation between the k-points): 2.1 min on 4 vCPUs (Intel Xeon)."]}}